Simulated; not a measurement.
{"formula": "K2CuNbS4", "space_group": "Fddd", "property": "relaxed structure and ground state", "method": {"name": "r²SCAN+D4", "program": "dft", "in_general": "The crystal is relaxed with density functional theory in a plane-wave PAW code, using r²SCAN+D4, with spin. That is r²SCAN, a meta-GGA functional, with the D4 correction for dispersion forces. DFT starts from a learned potential's guess (PET-MAD or PET-OMat) where that lies near the starting structure, and from the starting structure too where the guess goes far. A few collinear magnetic orders are tried wherever a moment survives, and the relaxation keeps the starting symmetry unless such an order lowers it. All this is at 0 K, for perfectly ordered crystals, without zero-point energy, spin–orbit coupling or a Hubbard U. D4 adds an attraction between pairs of atoms, whose strength goes by their elements, their numbers of neighbours and their estimated charges, and a term for triples. For many elements the pairs' strength can change abruptly with the number of neighbours, which put steps of up to 40 meV per atom in the energies of their measured crystals as we scaled the cells. Such steps turned up with Be, Na, Mg, K, Ca, Cr, Mn, Fe, Co, Ni, Rb, Sr, Tc, Ru, Pd, In, Sn, Cs, Ba, Eu, Re, Os, Tl and Pb, though seldom with some of them. Smaller ones, of up to about 7 meV per atom, also turned up with some of the other elements, most often Mo and W."}, "notes": ["The dispersion term of r²SCAN+D4 can change abruptly with an atom's number of neighbours. As we scaled measured crystals' cells, this put steps of up to 12 meV per atom in the energies of some with K. We didn't check this crystal or its elements' references for such a step. One could make its cell and energy wrong."], "structure": {"origin_choice": 2, "cell": {"a": 5.531, "b": 13.062, "c": 22.984}, "sites": [["K", "16g", 0.125, 0.125, 0.4462], ["Cu", "8a", 0.125, 0.125, 0.125], ["Nb", "8b", 0.125, 0.125, 0.625], ["S", "32h", 0.1193, 0.2738, 0.9309]], "relaxed_in": "r²SCAN+D4", "starting_structure": "a measured one from the Crystallography Open Database", "before_relaxation": {"space_group": "Fddd", "origin_choice": 2, "cell": {"a": 5.585, "b": 13.132, "c": 23.126}, "sites": [["K", "16g", 0.125, 0.125, 0.4465], ["Cu", "8a", 0.125, 0.125, 0.125], ["Nb", "8b", 0.125, 0.125, 0.625], ["S", "32h", 0.1139, 0.274, 0.931]]}}, "values": {"volume_Å3_per_atom": 25.95, "density_g_per_cm3": 2.9, "formation_energy_eV_per_atom": -1.224, "band_gap_eV": 2.21, "least_direct_gap_eV": 2.42, "magnetic_order": "none"}, "measured": ["Measured at an unlisted temperature: a = 5.585 Å, b = 13.132 Å and c = 23.126 Å (Zeitschrift für Kristallographie 211, 931, 1996; COD 8103944). The relaxed volume is 2.1% smaller. In the measured cell, the relaxed fractional coordinates put every atom within 0.03 Å of its measured place."], "notes_on_the_results": {"notes": ["Relaxed K₂CuNbS₄: space group Fddd, 16 atoms in the primitive cell, 25.95 Å³ per atom, 2.90 g/cm³", "Neighbours: K has 8 S at 3.37 to 3.51 Å. Cu has 4 S at 2.32 Å and 2 Nb at 2.77 Å [CuS₄ tetrahedron, angles 105 to 113°]. Nb has 4 S at 2.29 Å and 2 Cu at 2.77 Å [NbS₄ tetrahedron]. S has 1 Nb at 2.29 Å, 1 Cu at 2.32 Å (Nb–S–Cu 74°) and 4 K at 3.37 to 3.51 Å. The shortest K–Cu distance is 3.91 Å and K–Nb 3.91 Å.", "Formation energy: −1.224 eV per atom, from bcc K (space group Im-3m), fcc Cu (space group Fm-3m), bcc Nb (space group Im-3m) and orthorhombic S₈ (space group Fddd).", "Magnetism: no moments survive from a start with parallel spins.", "Band gap (r²SCAN+D4): 2.21 eV, indirect, from a point near k = (0.47, 0, 0) to a point near k = (0, 0, 0.72). The least direct gap is 2.42 eV, at a point near k = (0.47, 0, 0). Here k is in the reciprocal axes of the conventional cell."]}, "run_times": {"this_calculation": ["r²SCAN+D4 single point (16 atoms, 20 k-points, spin-polarised): 30 s on 4 vCPUs (Intel Xeon).", "r²SCAN+D4 single point (16 atoms, 160 k-points): 6 s on 16 vCPUs (AMD EPYC).", "r²SCAN+D4 relaxation (16 atoms, 20 k-points, 5 steps): 21 s on 4 vCPUs (Intel Xeon).", "r²SCAN+D4 single point with band energies (16 atoms, 20 k-points, bands at 44 k-points): 6 s on 16 vCPUs (AMD EPYC).", "r²SCAN+D4 single point with band energies, 2 runs (16 atoms, 20 k-points): 7 s (bands at 7 k-points) and 20 s (bands at 27 k-points) on 4 vCPUs.", "Together these used 8.4 vCPU-minutes."]}}